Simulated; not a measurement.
{"formula": "Ba2Pt4InSn", "space_group": "P-3m1", "property": "relaxed structure and formation energy", "method": {"name": "r²SCAN", "program": "our DFT code", "known_error": "On alloys and other crystals with few anions or none in our tests, it missed measured formation enthalpies by 0.05 eV per atom and volumes by 1.5% on average. Its competing phases and elements may have used any of our builds. Put on one zero, their energies agreed within 0.13 meV per atom in nine of ten, but about one magnetic run in fifty ended in another state."}, "notes": ["A learned potential took the relaxation's first steps, and DFT finished it. No distortion of lower symmetry was looked for, except any that an order of spins or orbitals brings, so the crystal may be unstable against one.", "The values with spin–orbit coupling rest on a further run, with no atom moved. All the others leave it out. In our tests on six compounds, our DFT code and VASP differed by 0.01 eV per atom on average in the coupling's effect on the formation energy.", "The hull is built from a list of measured and predicted phases of these elements, in the same method. Most of those were relaxed by a learned potential and then loosely by DFT, which in a few left the potential's cell as it was.", "In our tests the cohesive energies of 22 transition metals missed by 0.4 eV per atom on average, and a compound carries its elements' errors in proportion.", "The states at the Fermi level are averaged over about 0.1 eV.", "A label such as Pt1 counts that element's sites, in the structure's order.", "The formation energy is relative to bcc Ba, fcc Pt, tetragonal In and grey Sn.", "Our list of phases has no other structure of this formula, so none was compared.", "r²SCAN puts grey tin, the reference for Sn, about 0.1 eV per atom too far below white tin, the metal (against the real difference in Mehl et al., arXiv:2010.07168). So a metal's formation energy can be about 0.1 eV too high for each Sn atom, as our fit to measured intermetallics also finds, with a wide scatter. That changes its energy above the hull only where elemental Sn is a competing phase."], "values": {"formation_energy_eV_per_atom": -0.793, "energy_above_hull_meV_per_atom": 60, "cohesive_energy_eV_per_atom": 4.85, "band_gap_eV": 0.0, "states_at_fermi_level_per_eV_per_atom": 0.41, "unenhanced_sommerfeld_coefficient_mJ_per_K2_per_mol_of_atoms": 0.96, "density_g_per_cm3": 10.31, "volume_Å3_per_atom": 25.94, "magnetic_order": "none", "formation_energy_with_spin_orbit_eV_per_atom": -0.752, "band_gap_with_spin_orbit_eV": 0.0, "states_at_fermi_level_with_spin_orbit_per_eV_per_atom": 0.43, "dimensions_of_bonding": 3, "is_polar": false, "nearest_neighbours_Å": {"Pt–In": 2.71, "Pt–Sn": 2.72, "Ba–Pt": 3.25}, "neighbours": {"Ba": "8 Pt at 3.25 to 3.57 Å, 3 Sn at 3.85 Å and 3 In at 3.88 Å", "Pt1": "3 Sn at 2.72 Å, 3 Pt at 2.86 Å and 4 Ba (1 at 3.27 and 3 at 3.51 Å)", "Pt2": "3 In at 2.71 Å, 3 Pt at 2.82 Å and 4 Ba (1 at 3.25 and 3 at 3.57 Å)", "In": "6 Pt at 2.71 Å and 6 Ba at 3.88 Å [icosahedron]", "Sn": "6 Pt at 2.72 Å and 6 Ba at 3.85 Å [icosahedron]"}, "lowest_mixture_of_other_formulas": [{"formula": "BaPt2InSn", "space_group": "P2_1/m", "share_of_atoms": 0.625, "formation_energy_eV_per_atom": -0.846, "structure_is_from": "OQMD"}, {"formula": "BaPt2", "space_group": "Fd-3m", "share_of_atoms": 0.375, "formation_energy_eV_per_atom": -0.863, "structure_is_from": "the Materials Project"}], "energy_above_that_mixture_meV_per_atom": 60}, "structure": {"cell": {"a": 4.636, "c": 11.149}, "sites": [["Ba", "2d", "1/3", "2/3", 0.2518], ["Pt", "2d", "1/3", "2/3", 0.5453], ["Pt", "2d", "1/3", "2/3", 0.9606], ["In", "1a", 0, 0, 0], ["Sn", "1b", 0, 0, 0.5]], "relaxed_in": "r²SCAN", "before_relaxation": {"source": "a calculated one from the Open Quantum Materials Database", "space_group": "P-3m1", "cell": {"a": 4.667, "c": 11.204}, "sites": [["Ba", "2d", "1/3", "2/3", 0.2497], ["Pt", "2d", "1/3", "2/3", 0.545], ["Pt", "2d", "1/3", "2/3", 0.9559], ["In", "1a", 0, 0, 0], ["Sn", "1b", 0, 0, 0.5]]}}, "notes_on_the_results": {"notes": ["No lower state came from starting with parallel spins."]}, "run_times": {"relaxation_and_ground_state": ["The learned potential PET-MAD, first guess at the structure, which DFT may not use (8 atoms): 11 s on 4 vCPUs (Intel Xeon).", "Our DFT code, r²SCAN single point, 5 runs (8 atoms): from 10 s (50 k-points, spin-polarised) to 21 s (540 k-points) on 4 vCPUs (AMD EPYC), summing to 76 s.", "Our DFT code, r²SCAN relaxation, 2 runs (8 atoms): 11 s (243 k-points, 5 steps) and 14 s (540 k-points, 6 steps) on 16 vCPUs (AMD EPYC).", "Our DFT code, r²SCAN single point with band energies (8 atoms, 243 k-points, bands at 139 k-points): 11 s on 16 vCPUs (AMD EPYC).", "Our DFT code, r²SCAN single point with density of states (8 atoms, 144 k-points, 1,152-point k-mesh for the density of states): 10 s on 16 vCPUs (AMD EPYC).", "Our DFT code, r²SCAN+SOC single point with density of states (8 atoms, 144 k-points, 1,152-point k-mesh for the density of states): 21 s on 16 vCPUs (AMD EPYC).", "Together these used 24 vCPU-minutes."]}}